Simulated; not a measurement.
{"formula": "CaMgSe2", "space_group": "Cmcm", "property": "Bader charges", "method": {"name": "r²SCAN+rVV10, with Bader's analysis of the density", "program": "our DFT code", "known_error": "In our tests on over 100 crystals, our DFT code's and VASP's mean charges of an element differed by 0.01 e in the median, and by about 0.3 e at most, in perchlorates, where our DFT code's match a calculation with all the electrons."}, "notes": ["A Bader charge is not an oxidation state: in a salt it's usually smaller, and in an alloy it also counts how the atoms share the space.", "Our own script averages the atoms' charges, and gives any maximum of the density on a bond between two like atoms of a non-metal or metalloid to those atoms.", "The remaining notes are on the crystal's structure and ground state.", "The gap in r²SCAN+rVV10 is typically 20 to 30% too narrow, by our tests."], "structure": {"cell": {"a": 4.222, "b": 16.557, "c": 5.758}, "sites": [["Ca", "4c", 0, 0.1847, 0.25], ["Mg", "4c", 0, 0.4188, 0.25], ["Se", "4c", 0, 0.5717, 0.25], ["Se", "4c", 0, 0.8181, 0.25]], "relaxed_in": "r²SCAN+rVV10", "starting_structure": "a calculated one from the Alexandria database"}, "values": {"mean_charges_e": {"Ca": 1.49, "Mg": 1.67, "Se": -1.58}, "mean_basin_volumes_Å3": {"Ca": 13.4, "Mg": 6.8, "Se": 40.2}}, "ground_state": {"method": "r²SCAN+rVV10", "program": "our DFT code", "energy_above_hull_meV_per_atom": 92, "magnetic_order": "none"}, "notes_on_the_results": {"notes": ["The remaining notes are on the crystal's structure and ground state.", "The crystal's relaxation began in space group Pnma with 16 atoms in the primitive cell, and ended within 0.03 Å of the higher symmetry of space group Cmcm."]}, "run_times": {"this_property": ["Our DFT code, r²SCAN+rVV10 single point with Bader charges (8 atoms, 216 k-points): 27 s on 4 vCPUs (Intel Xeon)."]}}